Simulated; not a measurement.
{"series": "Ions by the loss of CO from RhBr(CO)ₙ, in the gas", "what_changes": "the number of CO ligands, n", "about": "These values are gathered from the members' own records, and the series may have further members that aren't given here. A pair of members is compared in the methods that have both. The methods disagree on it if two put it in opposite orders, each by more than any stated margin, and it's otherwise too close to tell if one is within that margin. Signs are counted likewise. A percentage is null where the mean size is within the margin. Agreement between methods doesn't show that they're right.", "quantities": [{"quantity": "the threshold at 0 K of dissociative ionisation, in eV", "methods_and_checks": ["A threshold is the least energy that an electron has to bring for the parts at rest, with no barrier or resonance calculated, and a negative one means that the step gives out energy. Single points in PySCF, in a triple-zeta basis with diffuse functions (quadruple zeta for CCSD(T)), on ωB97X-D3(BJ) structures, with a shared spin–orbit shift and, unless the value is vertical, zero-point energy. A member may never have been made. Each ion has the lowest form that any start reached. Other isomers weren't searched for, and may lie lower. The check that follows covers only the members that are marked as within it. On 16 measured thresholds of dissociative ionisation (of halomethanes, three hydrides and three carbonyls), ωB97M-V is off by a mean of 0.25 eV (2.1%), which passes the limit of 3% that was set beforehand, as do its trends."], "members": [{"member": "e⁻ + RhBr(CO) → RhBr⁺ + CO + 2 e⁻", "ωB97M-V": 10.41, "PBE0-D3(BJ)": 10.65, "r²SCAN-D4": 10.83, "B2GP-PLYP-D3(BJ)": 10.67, "CCSD(T)": 10.59}, {"member": "e⁻ + RhBr(CO)2 → RhBr(CO)⁺ + CO + 2 e⁻", "note": "In r²SCAN-D4, RhBr(CO)⁺ slid away from the electronic state that it started in.", "ωB97M-V": 10.57, "PBE0-D3(BJ)": 10.94, "r²SCAN-D4": 11.06, "B2GP-PLYP-D3(BJ)": 11.14, "CCSD(T)": 10.91}, {"member": "e⁻ + RhBr(CO)3 → RhBr(CO)2⁺ + CO + 2 e⁻", "ωB97M-V": 10.37, "PBE0-D3(BJ)": 10.56, "r²SCAN-D4": 10.63, "B2GP-PLYP-D3(BJ)": 10.88, "CCSD(T)": 10.6}], "agreement": {"margin": 0.05, "all methods": {"on_each_member's_sign": {"agree": 3, "disagree": 0}, "on_each_pair's_order": {"agree": 2, "disagree": 1}}, "PBE0-D3(BJ) against ωB97M-V": {"on_each_member's_sign": {"agree": 3, "disagree": 0}, "on_each_pair's_order": {"agree": 2, "disagree": 0, "too_close_to_tell": 1}, "mean_difference": 0.267, "mean_absolute_difference_as_percent_of_the_mean_size": 2.6, "mean_absolute_difference_in_changes_between_members_as_percent_of_their_mean_size": 90.0}, "r²SCAN-D4 against ωB97M-V": {"on_each_member's_sign": {"agree": 3, "disagree": 0}, "on_each_pair's_order": {"agree": 2, "disagree": 0, "too_close_to_tell": 1}, "mean_difference": 0.39, "mean_absolute_difference_as_percent_of_the_mean_size": 3.7, "mean_absolute_difference_in_changes_between_members_as_percent_of_their_mean_size": 115.0}, "B2GP-PLYP-D3(BJ) against ωB97M-V": {"on_each_member's_sign": {"agree": 3, "disagree": 0}, "on_each_pair's_order": {"agree": 2, "disagree": 0, "too_close_to_tell": 1}, "mean_difference": 0.447, "mean_absolute_difference_as_percent_of_the_mean_size": 4.3, "mean_absolute_difference_in_changes_between_members_as_percent_of_their_mean_size": 155.0}, "CCSD(T) against ωB97M-V": {"on_each_member's_sign": {"agree": 3, "disagree": 0}, "on_each_pair's_order": {"agree": 2, "disagree": 0, "too_close_to_tell": 1}, "mean_difference": 0.25, "mean_absolute_difference_as_percent_of_the_mean_size": 2.4, "mean_absolute_difference_in_changes_between_members_as_percent_of_their_mean_size": 80.0}}}, {"quantity": "the threshold at 0 K of dissociative attachment, with the electron on what remains, in eV", "methods_and_checks": ["A threshold is the least energy that an electron has to bring for the parts at rest, with no barrier or resonance calculated, and a negative one means that the step gives out energy. Single points in PySCF, in a triple-zeta basis with diffuse functions (quadruple zeta for CCSD(T)), on ωB97X-D3(BJ) structures, with a shared spin–orbit shift and, unless the value is vertical, zero-point energy. A member may never have been made. Each ion has the lowest form that any start reached. Other isomers weren't searched for, and may lie lower. Thresholds of attachment aren't checked against measurements."], "members": [{"member": "e⁻ + RhBr(CO) → RhBr⁻ + CO", "note": "In the reference determinant of CCSD(T), RhBr⁻ is a mixture of spins (⟨S²⟩ is 1.49, against 0.75 for a pure doublet), which makes CCSD(T) less sure.", "ωB97M-V": 0.04, "PBE0-D3(BJ)": 0.45, "r²SCAN-D4": 0.61, "B2GP-PLYP-D3(BJ)": 0.27, "CCSD(T)": 0.23}, {"member": "e⁻ + RhBr(CO)2 → RhBr(CO)⁻ + CO", "ωB97M-V": -1.15, "PBE0-D3(BJ)": -0.8, "r²SCAN-D4": -0.61, "B2GP-PLYP-D3(BJ)": -1.01, "CCSD(T)": -1.05}, {"member": "e⁻ + RhBr(CO)3 → RhBr(CO)2⁻ + CO", "ωB97M-V": -0.92, "PBE0-D3(BJ)": -0.87, "r²SCAN-D4": -0.95, "B2GP-PLYP-D3(BJ)": -1.05, "CCSD(T)": -0.99}], "agreement": {"margin": 0.05, "all methods": {"on_each_member's_sign": {"agree": 2, "disagree": 0, "too_close_to_tell": 1}, "on_each_pair's_order": {"agree": 2, "disagree": 1}}, "PBE0-D3(BJ) against ωB97M-V": {"on_each_member's_sign": {"agree": 2, "disagree": 0, "too_close_to_tell": 1}, "on_each_pair's_order": {"agree": 2, "disagree": 1}, "mean_difference": 0.27, "mean_absolute_difference_as_percent_of_the_mean_size": 38.4, "mean_absolute_difference_in_changes_between_members_as_percent_of_their_mean_size": 30.3}, "r²SCAN-D4 against ωB97M-V": {"on_each_member's_sign": {"agree": 2, "disagree": 0, "too_close_to_tell": 1}, "on_each_pair's_order": {"agree": 2, "disagree": 1}, "mean_difference": 0.36, "mean_absolute_difference_as_percent_of_the_mean_size": 54.0, "mean_absolute_difference_in_changes_between_members_as_percent_of_their_mean_size": 50.4}, "B2GP-PLYP-D3(BJ) against ωB97M-V": {"on_each_member's_sign": {"agree": 2, "disagree": 0, "too_close_to_tell": 1}, "on_each_pair's_order": {"agree": 2, "disagree": 0, "too_close_to_tell": 1}, "mean_difference": 0.08, "mean_absolute_difference_as_percent_of_the_mean_size": 23.7, "mean_absolute_difference_in_changes_between_members_as_percent_of_their_mean_size": 30.3}, "CCSD(T) against ωB97M-V": {"on_each_member's_sign": {"agree": 2, "disagree": 0, "too_close_to_tell": 1}, "on_each_pair's_order": {"agree": 3, "disagree": 0}, "mean_difference": 0.0733, "mean_absolute_difference_as_percent_of_the_mean_size": 17.1, "mean_absolute_difference_in_changes_between_members_as_percent_of_their_mean_size": 21.8}}}]}